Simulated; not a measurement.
{"reaction": "SiF → Si + F", "what": "Loss of F from silicon monofluoride as a radical, in the gas", "about": "Each species is calculated as one uncharged molecule in vacuum, in its lowest form found, whatever its form in a real solid, liquid or vapour. Molecules are chosen to fill series, and some have never been made.", "series": ["Loss of F from MF as a radical, in the gas", "Loss of X from SiX as a radical, in the gas", "Loss of F from SiFₙ as a radical, in the gas"], "method": {"program": "The DFT code, in Gaussian basis sets, with all electrons and scalar relativity (X2C).", "structures": "Shapes, conformers and spins were searched with the learned potential OrbMol-v2. The lowest few of each spin were then relaxed in PBE0-D3(BJ), which also gave the harmonic vibrations. That used x2c-TZVPPall on C and H, and the energies' basis on other atoms.", "energies": "Single points on those structures, each with a search for lower electronic states, in x2c-TZVPPall (quadruple zeta from K on) with added diffuse functions, and with no counterpoise correction. Open shells are unrestricted, and so is a singlet where that lowers it. Each species has the spin that is lowest in ωB97M-V, which is the main method. ωB97M(2) is a double hybrid.", "CCSD(T)": "On restricted Hartree–Fock orbitals, in x2c-TZVPPall, plus MP2's change on going to x2c-QZVPPall with added diffuse functions. Hf to Hg instead have cc-pwCVTZ-PP and cc-pwCVQZ-PP, with core potentials. The valence is correlated, with any shells just under it, and the rest is frozen. It isn't extrapolated to a complete basis.", "thermal_terms": "An ideal gas at 1 bar, of rigid rotors with PBE0-D3(BJ)'s unscaled harmonic vibrations. The entropy of modes under about 100 cm⁻¹ is damped by Grimme's formula. Only one conformer counts, so entropies and free energies of floppy molecules are rough. All the methods share these terms, and the spin–orbit shift.", "charges_and_bond_orders": "Intrinsic charges and spin populations come from the DFT code's own form of intrinsic atomic orbitals, and bond orders are Wiberg–Mayer indices in similar orbitals.", "spin_orbit_coupling": "Only degenerate radicals' first-order lowering is counted, from their PBE0 orbitals, or for a free atom from the DFT code's built-in PBE atom."}, "check_against_measurements": "On 36 measured main-group bond enthalpies (nearly all to H, halogens or alkyls, and none of them to Ga or In), ωB97M-V is off by a mean of 10 kJ/mol (3.1%), and passes the marks that were set beforehand. Its changes between like molecules are 18% off, and 40 of the 40 clear ones have the right sign. The other methods' mean errors are PBE0-D3(BJ) 4.7% on 39, r²SCAN-D4 5.4% on 39, ωB97M(2) 3.3%, CCSD(T) 3.3% on 38. Cases that the two ωB97M functionals were probably fitted to don't count for those.", "check_of_the_search": "Of 139 random reactions that were searched again, with 2.5 times the effort and other random starts, 0 of 263 species and 2 of 32 saddles came out over 4 kJ/mol lower. The largest fall in a barrier was 41 kJ/mol (13%). The reaction enthalpies moved by a mean of 0.1 kJ/mol (0.04%). That leaves out 1 whose repeat hadn't ended.", "products_less_reactants": {"enthalpy_at_298_K_kJ_per_mol": {"ωB97M-V": 593.4, "PBE0-D3(BJ)": 575.6, "r²SCAN-D4": 584.8, "ωB97M(2)": 583.2, "CCSD(T)": 580.4}, "agreement": "The 5 values agree on its sign. They span 18 kJ/mol, or 3% of ωB97M-V's.", "its_parts_kJ_per_mol": {"ωB97M-V electronic energy": 596.4, "spin–orbit shift": -2.5, "PBE0-D3(BJ) zero-point energy": -5.0, "heating to 298 K": 4.6}, "PBE0-D3(BJ)_entropy_at_298_K_J_per_mol_K": 101, "ωB97M-V_Gibbs_energy_at_1_bar_kJ_per_mol": {"298 K": 563, "500 K": 542, "700 K": 521}, "D3(BJ)_dispersion's_part_of_PBE0's_value_kJ_per_mol": 1.1}, "the_broken_bond_in_PBE0-D3(BJ)": {"ligand": "F", "distances_Å": {"Si–F": 1.612}, "bond_order": 0.82, "relaxed_force_constant_N_per_m": 473, "ligand's_intrinsic_charge_e": -0.53, "ligand's_Bader_charge_e": -0.88, "electronic_energy_to_part_the_unrelaxed_fragments_kJ_per_mol": 578, "their_relaxation_afterwards_kJ_per_mol": {"the rest": 0, "the ligand": 0}}, "ceilings_on_the_rate": {"method": "A rough ceiling, as no path was searched: the equilibrium constant, times the rate at which the two products would rejoin if every collision of hard spheres 5 Å across did so, and at most kT/h. A barrier to rejoining, a change of spin or the need to line up makes the real rate lower, perhaps by powers of ten. It's the forward rate alone, in the high-pressure limit, so a small molecule at a reactor's pressure can be far slower, and a surface far faster. The rates aren't checked against measurements, and an error of 10 kJ/mol changes one 8-fold at 300 °C. The methods share their entropies, whose error can be tenfold too, and isn't in the spread.", "200 °C": {"log10_of_the_rate_per_s": {"ωB97M-V": -50.1, "PBE0-D3(BJ)": -48.2, "r²SCAN-D4": -49.2, "ωB97M(2)": -49.0, "CCSD(T)": -48.7}, "spread_across_methods_in_powers_of_ten": 2.0, "in_ωB97M-V": {"set_by": "the products' parting", "ΔH_kJ_per_mol": 595, "log10_of_the_prefactor_of_exp(−ΔH/RT)_per_s": 15.6}}, "300 °C": {"log10_of_the_rate_per_s": {"ωB97M-V": -38.7, "PBE0-D3(BJ)": -37.1, "r²SCAN-D4": -37.9, "ωB97M(2)": -37.8, "CCSD(T)": -37.5}, "spread_across_methods_in_powers_of_ten": 1.6, "in_ωB97M-V": {"set_by": "the products' parting", "ΔH_kJ_per_mol": 596, "log10_of_the_prefactor_of_exp(−ΔH/RT)_per_s": 15.6}}, "400 °C": {"log10_of_the_rate_per_s": {"ωB97M-V": -30.7, "PBE0-D3(BJ)": -29.3, "r²SCAN-D4": -30.0, "ωB97M(2)": -29.9, "CCSD(T)": -29.7}, "spread_across_methods_in_powers_of_ten": 1.4, "in_ωB97M-V": {"set_by": "the products' parting", "ΔH_kJ_per_mol": 597, "log10_of_the_prefactor_of_exp(−ΔH/RT)_per_s": 15.6}}}, "species": [{"species": "SiF", "name": "silicon monofluoride", "formula": "FSi", "spin": "doublet", "⟨S²⟩_in_ωB97M-V": 0.752, "spins_tried": ["doublet", "quartet"], "starts_relaxed": {"by the learned potential": 18, "by DFT, until clearly higher": 2}, "in_PBE0-D3(BJ)": {"bonds_to_the_centre": [{"ligand": "F", "count": 1, "distances_Å": {"Si–F": 1.612}, "bond_order": 0.82, "relaxed_force_constant_N_per_m": 473, "ligand's_intrinsic_charge_e": -0.53}], "centre's_charge_e": {"intrinsic": 0.53, "Bader": 0.88}, "centre's_intrinsic_spin_population": 0.95, "dipole_moment_D": 0.84, "highest_filled_level_eV": -5.03, "orbital_gap_eV": 2.22, "zero_point_energy_kJ_per_mol": 5.0, "entropy_at_298_K_J_per_mol_K": 226, "strongest_harmonic_infrared_bands_[cm⁻¹,km/mol]": [[842, 138]], "atoms_Å": "Si 0.000 0.000 0.000; F -0.198 0.719 1.429"}}, {"species": "Si", "name": "silicon atom", "formula": "Si", "spin": "triplet", "⟨S²⟩_in_ωB97M-V": 2.002, "spins_tried": ["singlet", "triplet"], "electronic_energies_of_other_low_spins_over_this_one_kJ_per_mol": {"broken-symmetry singlet (a mixture of spins, with ⟨S²⟩ = 1.00 in ωB97M-V)": {"ωB97M-V": 36.5, "PBE0-D3(BJ)": 24.8, "r²SCAN-D4": 25.7, "ωB97M(2)": 41.6}}, "in_PBE0-D3(BJ)": {"centre's_intrinsic_spin_population": 2.0, "dipole_moment_D": 0.0, "highest_filled_level_eV": -5.61, "orbital_gap_eV": 2.22, "zero_point_energy_kJ_per_mol": 0.0, "entropy_at_298_K_J_per_mol_K": 168, "atoms_Å": "Si 0.000 0.000 0.000"}}, {"species": "F", "name": "fluorine atom", "formula": "F", "smiles": "[F]", "spin": "doublet", "⟨S²⟩_in_ωB97M-V": 0.752}], "run_times": ["search over shapes, conformers and spins, with the learned potential OrbMol-v2 (2 atoms): 9 s on 4 vCPUs (AMD EPYC).", "PBE0-D3(BJ) relaxations and vibrations, in the DFT code, 3 runs (1 to 2 atoms): 4 to 17 s each on 4 vCPUs (AMD EPYC).", "single points in four functionals, with PBE0's charges and bond orders, in the DFT code, 4 runs (1 to 2 atoms): 3 to 14 s each on 4 vCPUs (AMD EPYC).", "CCSD(T) in a triple-zeta basis, and MP2 in a quadruple-zeta one, in the DFT code, 3 runs (1 to 2 atoms): 4 to 7 s each on 4 vCPUs (AMD EPYC).", "PBE0-D3(BJ) single points of the two unrelaxed fragments, in the DFT code (1 atoms): 6 s on 4 vCPUs (AMD EPYC)."]}